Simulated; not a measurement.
{"formula": "KBiHgBr6", "space_group": "P312", "property": "refractive index and optical absorption", "method": {"name": "r²SCAN+rVV10 by independent particles, moved to HSE06's gap, without excitons, local fields, phonons or spin–orbit coupling", "program": "dft", "known_error": "In our tests on 54 crystals with direct gaps over 1.2 eV, it missed the refractive index measured below the gap by 3% on average, while Abbe numbers were about a quarter too high, and absorption near the edge was often only half the measured."}, "notes": ["If p, d or f levels of Bi and Hg form a band edge, spin–orbit coupling mixes them, which can brighten a weak or forbidden transition, though not one that parity forbids.", "The onsets share the error of HSE06's gap. In our tests on 56 compounds of Tl, Pb or Bi, HSE06 without spin–orbit coupling missed the measured gap by 0.5 eV on average, and was usually too wide.", "The remaining notes are on the crystal's structure and ground state.", "With spin–orbit coupling a gap in r²SCAN+rVV10 is usually too narrow, so it needn't be nearer the real one than the gap without."], "caution": "Some of these results are doubtful; see the notes after them.", "values": {"refractive_index_at_long_wavelengths": 2.02, "electronic_permittivity": 4.09, "refractive_index_at_589_nm": 2.11, "refractive_index_at_589_nm_by_polarisation": {"across c": 2.12, "along c": 2.09}, "birefringence_at_long_wavelengths": 0.028, "birefringence_at_589_nm": 0.034, "abbe_number": 16, "onset_of_direct_absorption_at_1_per_μm_eV": 3.82, "onset_above_band_gap_eV": 0.49, "onset_of_direct_absorption_at_10_per_μm_eV": 4.41, "direct_absorption_at_589_nm_per_μm": 0, "efficiency_of_an_ideal_solar_cell_0.5_μm_thick_by_direct_absorption_percent": 0.3}, "structure": {"cell": {"a": 7.299, "c": 6.891}, "sites": [["K", "1a", 0, 0, 0], ["Bi", "1d", "1/3", "2/3", 0.5], ["Hg", "1f", "2/3", "1/3", 0.5], ["Br", "6l", 0.3712, 0.0056, 0.7395]], "relaxed_in": "r²SCAN+rVV10", "starting_structure": "a calculated one from the Alexandria database"}, "ground_state": {"method": "r²SCAN+rVV10", "program": "dft", "energy_above_hull_meV_per_atom": 36, "magnetic_order": "none"}, "notes_on_the_results": {"notes": ["Every transition is moved up by 0.74 eV, which makes the least direct gap 3.62 eV, as in HSE06. The band gap in HSE06 is 3.33 eV, and without phonons nothing is absorbed between the two.", "The transition across r²SCAN+rVV10's least direct gap, at Γ, is weak: its Kane energy 2|p|²/m is 0.10 eV, as a mean over polarisations (0.15 across c and 0.00 along c). That is summed over the 2 transitions within about 0.03 eV of the lowest. The first transition at that point whose mean Kane energy is 1 eV or more lies 0.42 eV higher.", "The polarisations' onsets lie close together: their spread, from where one reaches 1 per μm to where all do, is 0.03 eV.", "Up to 11 eV, the mean ε₂, smoothed by 0.1 eV, has peaks of 9.6 at 5.1 eV, 10 at 5.8 eV and 4.2 at 8.6 eV.", "Spin–orbit coupling, which is left out, narrows the least direct gap by 0.54 eV, and may move the onsets by as much. A solar cell's efficiency could be far from this one.", "The remaining notes are on the crystal's structure and ground state.", "Spin–orbit coupling narrows the gap in r²SCAN+rVV10 little, if at all. In our tests on such compounds of Pb, Bi or Po, that gap was typically 20 to 30% narrower than HSE06's, which may itself be too wide."]}, "run_times": {"this_property": ["HSE06 single point with band energies (9 atoms, 4×4×4 k-mesh, bands at 3 k-points): 56 s on 16 vCPUs (Intel Xeon).", "r²SCAN+rVV10 single point with independent-particle optics (9 atoms, 4×4×4 k-mesh, 98 bands, k·p interpolation between the k-points): 75 s on 4 vCPUs (Intel Xeon).", "r²SCAN+rVV10 single point with independent-particle optics (9 atoms, 4×4×4 k-mesh, 1 k-point for the optics, 23 empty bands): 30 s on 4 vCPUs (Intel Xeon).", "Together these used 22 vCPU-minutes."]}}